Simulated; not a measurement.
{"formula": "La2MnPt9", "space_group": "P4/mmm", "property": "electric field gradients and quadrupole couplings", "method": {"name": "r²SCAN", "program": "dft", "known_error": "These runs use the DFT code's usual PAW data, as the ground state did."}, "notes": ["The gradients are for atoms at rest. Vzz is the tensor's principal value of largest size. A coupling is the size of eQVzz/h, for the isotope's tabulated quadrupole moment Q (Stone, IAEA, INDC(NDS)-0833, 2021). A site's number counts its element's sites in the structure's order.", "Spin–orbit coupling is left out, which can move the gradients at and beside Pt. In our tests it moved some heavy elements' by next to nothing, and Bi's in Bi₂Se₃ by over half.", "The remaining notes are on the crystal's structure and ground state.", "r²SCAN can give a metal moments that are too large, or that the real one lacks, and can choose the wrong order."], "caution": "Some of these results are doubtful; see the notes after them.", "values": {"sites": {"La": {"Vzz_1e21_V_per_m2": -1.82, "asymmetry": 0.0, "isotope": "139La", "quadrupole_coupling_size_MHz": 9.04, "highest_NQR_line_MHz": 1.94}, "Mn": {"Vzz_1e21_V_per_m2": -0.34, "asymmetry": 0.27, "isotope": "55Mn", "quadrupole_coupling_size_MHz": 2.72, "highest_NQR_line_MHz": 0.803}, "Pt1": {"Vzz_1e21_V_per_m2": 3.75, "asymmetry": 0.07, "Vzz_axis": "along c"}, "Pt2": {"Vzz_1e21_V_per_m2": -16.0, "asymmetry": 0.46, "Vzz_axis": "at right angles to c"}, "Pt3": {"Vzz_1e21_V_per_m2": -20.6, "asymmetry": 0.02, "Vzz_axis": "along c"}, "Pt4": {"Vzz_1e21_V_per_m2": -7.29, "asymmetry": 0.38, "Vzz_axis": "at right angles to c"}}}, "structure": {"cell": {"a": 4.138, "c": 12.286}, "sites": [["La", "2g", 0, 0, 0.325], ["Mn", "1a", 0, 0, 0], ["Pt", "1c", 0.5, 0.5, 0], ["Pt", "2e", 0, 0.5, 0.5], ["Pt", "2h", 0.5, 0.5, 0.3234], ["Pt", "4i", 0, 0.5, 0.1468]], "relaxed_in": "r²SCAN", "starting_structure": "a guess, made by putting other elements into a known structure and scaling its cell"}, "ground_state": {"method": "r²SCAN", "program": "dft", "energy_above_hull_meV_per_atom": 163, "magnetic_order": "antiferromagnetic"}, "notes_on_the_results": {"notes": ["At Pt1, a coarser mesh of k-points changes the gradient by 5%.", "By Löwdin's projections in the DFT code, Pt2's d orbitals hold 9.02 electrons, and dxy + dx²−y² − (dxz + dyz)/2 − dz² is +0.03, with z along the axis of Vzz; Pt3's d orbitals hold 9.02 electrons, and dxy + dx²−y² − (dxz + dyz)/2 − dz² is +0.02, with z along the axis of Vzz; Pt4's d orbitals hold 9.04 electrons, and dxy + dx²−y² − (dxz + dyz)/2 − dz² is +0.09, with z along the axis of Vzz. These counts move charge from anions to cations, so they compare only between sites with like neighbours, and to about 0.03 electron. A positive imbalance makes Vzz more positive, but uneven p orbitals, which aren't counted, often outweigh it.", "The gradient at Pt1, Pt2, Pt3 and Pt4 is what is left of large parts that cancel.", "At La and Mn, a coarser mesh of k-points may change the gradient by up to a quarter, or by 0.04 × 10²¹ V/m² where it is small.", "We haven't compared a gradient at Pt1, Pt2, Pt3 and Pt4 with measurement, so the known error doesn't cover it.", "The gradients are those of the magnetic state, whose order, uneven filling of the orbitals or slight distortion can give a site a gradient or an asymmetry that the structure's symmetry forbids. Where it makes a site's atoms differ, the largest is given. Vzz runs from −7.29 to −6.98 at Pt4. An NQR line leaves out the hyperfine field of that order, which would split it."]}, "run_times": {"this_property": ["r²SCAN single point with electric field gradients (24 atoms, 480 k-points, spin-polarised): 5.4 min on 16 vCPUs (Intel Xeon).", "r²SCAN single point with electric field gradients on a coarser k-mesh as a check (24 atoms, 216 k-points, spin-polarised): 1.9 min on 16 vCPUs (Intel Xeon).", "r²SCAN single point (24 atoms, 216 k-points, spin-polarised): 2.5 min on 16 vCPUs (Intel Xeon).", "Together these used 2.6 vCPU-hours."]}}